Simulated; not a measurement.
{"formula": "Sr7Br2Cl12", "space_group": "P-6", "property": "effective masses", "method": {"name": "r²SCAN+rVV10 without spin–orbit coupling or phonons, as the bare bands' conductivity masses, averaged over each edge's carriers at 300 K", "program": "The DFT code and BoltzTraP2 26.3.1", "known_error": "We have no test on bands as narrow as its holes', whose masses depend strongly on the functional, and whose real carriers often hop as small polarons, while in our tests the electrons' masses of 12 semiconductors were 8% off HSE06's."}, "notes": ["A carrier's mass is the harmonic mean over directions.", "The distance to the next band is the least at one k-point, among the states within 0.1 eV of the edge.", "The remaining notes are on the crystal's structure and ground state.", "The gap of a halide in r²SCAN+rVV10 is typically 25 to 35% too narrow, by our tests."], "caution": "Some of these results are doubtful; see the notes after them.", "structure": {"cell": {"a": 11.908, "c": 4.515}, "sites": [["Sr", "1a", 0, 0, 0], ["Sr", "3j", 0.4156, 0.1193, 0], ["Sr", "3k", 0.1228, 0.712, 0.5], ["Br", "1c", "1/3", "2/3", 0], ["Br", "1f", "2/3", "1/3", 0.5], ["Cl", "3j", 0.118, 0.2782, 0], ["Cl", "3j", 0.4341, 0.3698, 0], ["Cl", "3k", 0.0519, 0.4409, 0.5], ["Cl", "3k", 0.2204, 0.1249, 0.5]], "relaxed_in": "r²SCAN+rVV10", "starting_structure": "a calculated one from the Alexandria database"}, "values": {"electron_mass_mₑ": 0.52, "electron_masses_by_direction_mₑ": {"in the ab plane": 0.55, "along c": 0.48}, "electron_density_of_states_mass_mₑ": 0.51, "effective_density_of_conduction_states_at_300_K_per_cm3": 9.1e+18, "conduction_bottom_at": "Γ", "distance_to_the_next_conduction_band_eV": 0.26, "hole_mass_mₑ": 7.4, "hole_masses_by_direction_mₑ": {"in the ab plane": 9.8, "along c": 4.9}, "hole_density_of_states_mass_mₑ": 8.5, "effective_density_of_valence_states_at_300_K_per_cm3": 6.2e+20, "valence_top_at": "Γ", "distance_to_the_next_valence_band_eV": 0.0}, "ground_state": {"method": "r²SCAN+rVV10", "program": "dft", "energy_above_hull_meV_per_atom": 30, "magnetic_order": "none"}, "notes_on_the_results": {"notes": ["A check of the slopes at some points suggests that the interpolation makes the holes about 9% too heavy."]}, "run_times": {"this_property": ["r²SCAN+rVV10 single point with band energies, 5 runs (21 atoms, 20 k-points): from 12 s (bands at 20 k-points) to 1.8 min (bands at 320 k-points) on 16 vCPUs, summing to 3.8 min.", "BoltzTraP2, band interpolation and Boltzmann transport (21 atoms, 14 bands, 141 irreducible k-points): 6 s on 4 vCPUs (AMD EPYC).", "Together these used 61 vCPU-minutes."]}}